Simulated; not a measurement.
{"formula": "PdC8O2N2H10I2", "space_group": "P-1", "property": "Bader charges", "method": {"name": "r²SCAN+rVV10, with Bader's analysis of the density", "program": "our DFT code", "known_error": "In our tests on over 100 crystals, our DFT code's and VASP's mean charges of an element differed by 0.01 e in the median, and by about 0.3 e at most, in perchlorates, where our DFT code's match a calculation with all the electrons."}, "notes": ["Sites are numbered by element in the order of the structure's list, and are given only where an element's atoms differ by 0.05 e or more.", "A Bader charge is not an oxidation state: in a salt it's usually smaller, and in an alloy it also counts how the atoms share the space.", "Our own script averages the atoms' charges, and gives any maximum of the density on a bond between two like atoms of a non-metal or metalloid to those atoms.", "The values leave out spin–orbit coupling.", "The remaining notes are on the crystal's structure and ground state.", "In a crystal of molecules, the gap in r²SCAN+rVV10 was typically 35 to 45% narrower than by G₀W₀ in our tests.", "With spin–orbit coupling a gap in r²SCAN+rVV10 is usually too narrow, so it needn't be nearer the real one than the gap without."], "values": {"mean_charges_e": {"N": -1.35, "H": 0.11, "Pd": 0.34, "C": 0.54, "O": -1.15, "I": -0.38}, "charges_of_unlike_sites_e": {"H1": 0.16, "H2": 0.06, "H3": 0.09, "H4": 0.16, "H5": 0.07, "C1": 1.06, "C2": 0.42, "C3": 0.31, "C4": 0.39}, "mean_basin_volumes_Å3": {"N": 11.9, "H": 6.4, "Pd": 19.9, "C": 10.0, "O": 14.5, "I": 48.8}}, "structure": {"cell": {"a": 5.995, "b": 7.329, "c": 7.968, "alpha": 70.52, "beta": 75.99, "gamma": 78.93}, "sites": [["N", "2i", 0.4091, 0.805, 0.7839], ["H", "2i", 0.2386, 0.7906, 0.4319], ["H", "2i", 0.3372, 0.094, 0.1398], ["H", "2i", 0.3142, 0.3505, 0.0918], ["H", "2i", 0.3572, 0.3131, 0.4196], ["H", "2i", 0.4626, 0.7699, 0.0413], ["Pd", "1a", 0, 0, 0], ["C", "2i", 0.189, 0.8853, 0.8054], ["C", "2i", 0.2822, 0.8046, 0.5501], ["C", "2i", 0.4353, 0.2187, 0.094], ["C", "2i", 0.4718, 0.7541, 0.6242], ["O", "2i", 0.1084, 0.8855, 0.6619], ["I", "2i", 0.0357, 0.349, 0.7678]], "relaxed_in": "r²SCAN+rVV10", "starting_structure": "a measured one from the Crystallography Open Database"}, "ground_state": {"method": "r²SCAN+rVV10", "program": "our DFT code", "energy_above_hull_meV_per_atom": 296, "magnetic_order": "none"}, "notes_on_the_results": {"notes": ["The remaining notes are on the crystal's structure and ground state.", "Its volume ends 7% smaller than in the measured structure from which it began. The calculation leaves out thermal and zero-point expansion."]}, "run_times": {"this_property": ["Our DFT code, r²SCAN+rVV10 single point with Bader charges (25 atoms, 140 k-points): 23 s on 16 vCPUs (AMD EPYC)."]}}